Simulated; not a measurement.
{"formula": "Na2Mg(CO3)2", "space_group": "R-3", "property": "large polarons", "method": {"name": "r²SCAN, by Fröhlich's model and Feynman's solution of it, from the band masses, the Born charges and the vibrations at Γ", "program": "dft", "known_error": "In our tests on six simple semiconductors and halides, the electrons' coupling lay within 20% of the value that follows from measurements in five (listed by Devreese, arXiv:cond-mat/0004497) and was half of it in CuCl (whose measured phonon we took from memory), and holes, edges of d or f bands and compounds of Pb, Bi or Po weren't tested."}, "notes": ["Masses are in electron masses, at the polar phonons' energy from each band edge, and α is the Fröhlich coupling. The model leaves out short-range forces, which can trap a carrier whatever its α.", "Here k is in the reciprocal vectors of the cell that is given.", "The remaining notes are on the crystal's structure and ground state.", "The gap in r²SCAN is typically 20 to 30% too narrow, by our tests."], "structure": {"cell": {"a": 4.929, "c": 16.25}, "sites": [["Na", "6c", 0, 0, 0.1979], ["Mg", "3a", 0, 0, 0], ["C", "6c", 0, 0, 0.4097], ["O", "18f", 0.0432, 0.451, 0.2556]], "relaxed_in": "r²SCAN", "starting_structure": "a measured one from the Crystallography Open Database"}, "values": {"electron_frohlich_coupling": 4.87, "electron_polaron_binding_meV": 304, "electron_polaron_mass_m_e": 4.4, "hole_frohlich_coupling": 14.9, "hole_polaron_binding_meV": null, "hole_polaron_mass_m_e": null, "mean_longitudinal_polar_phonon_meV": 59}, "ground_state": {"method": "r²SCAN", "program": "dft", "energy_above_hull_meV_per_atom": 0, "magnetic_order": "none"}, "notes_on_the_results": {"notes": ["ε∞ is 2.41 and ε₀ is 6.72, and 1/ε∞ − 1/ε₀, as a mean over directions, is 0.267. The longitudinal polar modes that screen most lie between 26 and 195 meV. One mean stands for them only roughly.", "Electrons, at Γ: the conductivity mass is 1.2, and α uses ⟨√m⟩² = 1.2. Summed over the polar modes, α is 4.87, and with a mean phonon of 58 meV the length √(ħ/2mω) is 7.3 Å. The polaron is bound by 304 meV, and its mass is 4.4.", "Holes, at the zone-boundary point k = (0.5, 0, 0.5): the conductivity mass is 10, and α uses ⟨√m⟩² = 12. Summed over the polar modes, α is 14.93, and with a mean phonon of 58 meV the length √(ħ/2mω) is 2.4 Å. The polaron is bound by 1550 meV, and its mass is 12000. By direction and band, the masses run from about 5.5 to 19 or more, so one mass stands for them only roughly. The polaron's binding and mass count as no value, since so strongly coupled a carrier may well trap itself and hop, which a large polaron's model doesn't describe."]}, "run_times": {"this_property": ["r²SCAN DFPT Γ-point phonons, permittivity and Born charges with their ground state (11 atoms, 98 k-points, further k-points of its own for the field's response): 14 s on 16 vCPUs (AMD EPYC).", "r²SCAN single point with band energies (11 atoms, 98 k-points, bands at 77 k-points): 10 s on 4 vCPUs (AMD EPYC).", "r²SCAN single point with band energies (11 atoms, 98 k-points, bands at 189 k-points): 8 s on 16 vCPUs (AMD EPYC).", "Together these used 6.5 vCPU-minutes."]}}